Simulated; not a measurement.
{"formula": "Rb3TlBi2Se6", "space_group": "C2/m", "property": "relaxed structure and formation energy", "method": {"name": "r²SCAN+rVV10", "program": "dft"}, "notes": ["A learned potential took the relaxation's first steps, and DFT finished it. No distortion of lower symmetry was looked for, except any that an order of spins or orbitals brings, so the crystal may be unstable against one.", "The values with spin–orbit coupling rest on a further run, with no atom moved. All the others leave it out. In our tests on four compounds of Pb, formation energies lay 0.12 eV per atom below measured enthalpies on average without the coupling, and 0.03 below with it.", "The hull is built from a list of measured and predicted phases of these elements, in the same method. Most of those were relaxed by a learned potential and then loosely by DFT, which in a few left the potential's cell as it was.", "Without spin–orbit coupling, which lowers free atoms of Tl, Pb, Bi and Po, the cohesive energy is too high.", "A label such as Rb1 counts that element's sites, in the structure's order.", "The formation energy is relative to bcc Rb, hcp Tl, rhombohedral Bi and trigonal Se.", "Our list of phases has no other structure of this formula, so none was compared.", "Without spin–orbit coupling, a narrow gap in r²SCAN+rVV10 of a compound of Sb, Te, Hg or Tl can be too wide as well as too narrow."], "values": {"formation_energy_eV_per_atom": -0.841, "energy_above_hull_meV_per_atom": 42, "cohesive_energy_eV_per_atom": 3.02, "band_gap_eV": 1.08, "gap_is_direct": false, "least_direct_gap_eV": 1.31, "density_g_per_cm3": 6.01, "volume_Å3_per_atom": 31.17, "magnetic_order": "none", "formation_energy_with_spin_orbit_eV_per_atom": -0.784, "band_gap_with_spin_orbit_eV": 1.03, "least_direct_gap_with_spin_orbit_eV": 1.29, "dimensions_of_bonding": 3, "is_polar": false, "nearest_neighbours_Å": {"Tl–Se": 2.89, "Bi–Se": 2.96, "Rb–Se": 3.39}, "neighbours": {"Rb1": "6 Se (4 at 3.39 and 2 at 3.45 Å) [RbSe₆ octahedron, angles 76 to 104°]", "Rb2": "6 Se (2 at 3.40, 2 at 3.41 and 2 at 3.43 Å) [RbSe₆ octahedron, angles 75 to 104°]", "Tl": "6 Se (4 at 2.89 and 2 at 2.90 Å) [TlSe₆ octahedron]", "Bi": "6 Se at 2.96 Å [BiSe₆ octahedron, angles 85 to 93°]", "Se1": "1 Tl at 2.90 Å, 2 Bi at 2.96 Å and 3 Rb (2 at 3.41 and 1 at 3.45 Å)", "Se2": "1 Tl at 2.89 Å, 2 Bi at 2.96 Å and 3 Rb (1 at 3.39, 1 at 3.40 and 1 at 3.43 Å)"}, "lowest_mixture_of_other_formulas": [{"formula": "RbBiSe2", "space_group": "R-3m", "share_of_atoms": 0.667, "formation_energy_eV_per_atom": -0.917, "structure_is_by_analogy": true}, {"formula": "RbTlSe2", "space_group": "I4/mcm", "share_of_atoms": 0.333, "formation_energy_eV_per_atom": -0.816, "structure_is_by_analogy": true}], "energy_above_that_mixture_meV_per_atom": 42}, "structure": {"cell": {"a": 7.377, "b": 12.769, "c": 8.313, "beta": 107.22}, "sites": [["Rb", "2a", 0, 0, 0], ["Rb", "4g", 0, 0.3304, 0], ["Tl", "2d", 0, 0.5, 0.5], ["Bi", "4h", 0, 0.1662, 0.5], ["Se", "4i", 0.2418, 0, 0.7032], ["Se", "8j", 0.2299, 0.3371, 0.7015]], "relaxed_in": "r²SCAN+rVV10", "before_relaxation": {"source": "a calculated one from the Alexandria database", "space_group": "C2/m", "cell": {"a": 7.504, "b": 12.994, "c": 8.425, "beta": 107.28}, "sites": [["Rb", "2a", 0, 0, 0], ["Rb", "4g", 0, 0.3313, 0], ["Tl", "2d", 0, 0.5, 0.5], ["Bi", "4h", 0, 0.1664, 0.5], ["Se", "4i", 0.2391, 0, 0.7007], ["Se", "8j", 0.2304, 0.3362, 0.6997]]}}, "notes_on_the_results": {"notes": ["Through its 6 Se, Tl shares edges with 6 Bi. Through its 6 Se, Bi shares edges with 3 Tl and 3 Bi. That count leaves out Rb.", "No moments survive from a start with parallel spins.", "The band gap is indirect, from a point near k = (0.33, 0.33, −0.2) to a point near k = (0.64, 0, −0.57). The least direct gap lies at Γ. Here k is in the reciprocal axes of the conventional cell."], "on_the_method": {"known_error": "On compounds with a large volume per atom in our tests, it missed measured formation enthalpies by 0.06 eV per atom and volumes by 1.7% on average. Its competing phases and elements may have used any of our builds. Put on one zero, their energies agreed within 0.13 meV per atom in nine of ten, but about one magnetic run in fifty ended in another state."}}, "run_times": {"relaxation_and_ground_state": ["The learned potential PET-MAD, first guess at the structure, which DFT may not use (12 atoms): 9 s on 4 vCPUs (Intel Xeon).", "r²SCAN+rVV10 single point, 2 runs (12 atoms, 3×3×3 k-mesh): 15 s and 25 s (spin-polarised) on 4 vCPUs (Intel Xeon).", "r²SCAN+rVV10 single point (12 atoms, 100 k-points): 12 s on 16 vCPUs (Intel Xeon).", "r²SCAN+rVV10 relaxation (12 atoms, 3×3×3 k-mesh, 5 steps): 15 s on 16 vCPUs (Intel Xeon).", "r²SCAN+rVV10 single point with band energies, 2 runs (12 atoms, 3×3×3 k-mesh): 10 s (bands at 78 k-points) and 12 s (bands at 47 k-points) on 16 vCPUs (Intel Xeon).", "r²SCAN+rVV10+SOC single point with band energies (12 atoms, 3×3×3 k-mesh, bands at 11 k-points): 19 s on 16 vCPUs (Intel Xeon).", "Together these used 21 vCPU-minutes."]}}